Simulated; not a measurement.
{"material": "amorphous Si₆₃B₃₇ oxide", "nominal_atomic_percent": {"B": 13.14, "O": 64.48, "Si": 22.38}, "how_its_cells_were_made": "The learned potential PET-MAD-S 1.6 cooled 6 melts of about 101 atoms (starting temperature 4400 to 4500 K) at 120 K/ps, with its pressure corrected to DFT's, to 45% of their starting temperature, and then to 300 K in a few ps. VASP, in r²SCAN+rVV10 without spin, then relaxed each glass's atoms and volume at 0 K. Springs kept the hot anions from pairing. So fast a quench leaves more disorder than a real glass has, and the composition may really crystallise or unmix.", "cell": "Number 3 of 6. One cell's values scatter about the glass's.", "atoms_in_the_cell": {"B": 14, "O": 65, "Si": 22}, "structure": {"method": "A learned potential's quench, last relaxed in r²SCAN+rVV10 by our DFT code.", "cubic_cell_side_angstrom": 11.091, "positions_angstrom": {"B": [[4.2, 7.48, 5.59], [6.58, 4.82, 10.64], [4.66, 3.9, 9.1], [3.34, 10.15, 10.69], [10.84, 10.9, 2.92], [10.31, 3.16, 0.81], [10.79, 5.63, 7.8], [3.81, 6.08, 1.65], [2.62, 0.28, 8.72], [9.9, 1.7, 5.94], [1.57, 3.24, 0.02], [0.23, 0.87, 8.34], [7.44, 9.2, 6.47], [2.51, 3.51, 5.03]], "O": [[10.94, 4.73, 3.91], [10.51, 0.48, 5.76], [2.41, 10.49, 9.74], [5.42, 4.7, 9.9], [9.82, 10.9, 2.01], [3.74, 11.09, 0.52], [9.74, 7.7, 3.94], [10.55, 2.85, 5.65], [7.25, 1.64, 0.81], [8.54, 9.98, 6.67], [2.04, 2.27, 4.76], [8.36, 1.3, 9.53], [0.03, 9.84, 3.71], [6.71, 4.24, 0.77], [6.86, 9.1, 5.23], [4.88, 7.03, 6.69], [4.83, 2.41, 0.91], [7.11, 5.97, 7.72], [3.76, 3.89, 4.64], [2.96, 1.58, 2.43], [4.45, 5.18, 2.45], [8.53, 3.74, 8.44], [7.0, 0.56, 4.7], [5.19, 2.72, 8.7], [2.53, 6.42, 2.02], [2.55, 2.29, 10.94], [9.65, 3.23, 10.72], [0.39, 7.73, 1.92], [3.8, 8.78, 5.43], [7.47, 9.99, 2.75], [8.65, 1.7, 6.47], [3.84, 8.9, 10.77], [5.34, 7.38, 9.25], [4.45, 6.57, 0.56], [9.75, 6.03, 8.6], [10.85, 8.95, 6.14], [3.87, 6.6, 4.59], [1.57, 0.95, 8.18], [2.64, 10.9, 4.4], [7.66, 5.52, 10.18], [0.98, 5.49, 8.25], [6.04, 5.17, 4.45], [2.87, 8.85, 2.81], [9.47, 5.89, 2.08], [1.62, 4.47, 10.54], [6.92, 8.55, 7.54], [1.69, 4.37, 5.69], [5.05, 10.15, 3.61], [9.62, 3.31, 1.98], [8.43, 4.29, 4.06], [10.64, 10.77, 8.16], [0.55, 0.9, 3.03], [6.24, 0.87, 7.2], [7.96, 10.38, 0.16], [5.98, 0.44, 9.81], [10.66, 2.05, 8.59], [6.63, 2.97, 5.59], [1.23, 7.58, 4.33], [2.79, 6.71, 9.64], [9.02, 8.39, 1.43], [6.43, 2.93, 2.99], [0.56, 2.94, 0.87], [3.43, 4.33, 8.65], [10.5, 5.35, 6.49], [3.87, 0.48, 8.22]], "Si": [[8.57, 9.93, 1.59], [9.29, 2.58, 9.29], [11.0, 8.5, 4.6], [4.1, 7.39, 10.29], [8.26, 5.35, 8.69], [3.5, 1.54, 0.93], [9.61, 4.56, 3.0], [2.03, 1.11, 3.66], [6.3, 2.81, 1.4], [6.04, 7.21, 7.8], [3.58, 9.64, 4.05], [6.6, 10.22, 4.07], [10.12, 10.29, 6.71], [7.37, 0.65, 10.63], [4.48, 5.21, 4.07], [0.09, 4.31, 5.45], [1.78, 7.63, 2.78], [7.12, 1.5, 6.01], [5.32, 1.13, 8.49], [2.22, 5.25, 9.25], [6.9, 3.83, 4.26], [9.93, 7.41, 2.32]]}}, "density": {"method": "The volume that VASP's r²SCAN+rVV10 gave after the learned potential's quench.", "known_error": "It was 4% from the measured density (root mean square) in 45 oxide glasses and dense films.", "g_per_cm3": 2.2}, "thermal_conductivity": {"method": "Calculated by the harmonic theory of Allen and Feldman, in r²SCAN+rVV10 without spin, by our plane-wave PAW DFT code. That relaxed the cell's atoms again at its volume, to 0.003 eV/Å, and found its force constants by perturbation theory, at 500 eV and Γ. They were interpolated to 4×4×4 wavevectors, with the long-ranged forces of the Born charges. A mode's diffusivity sums its couplings to the others by the heat flux, and we gave that sum's delta function a Gaussian's standard deviation of 1.7 meV, which is four spacings of the lower half of the modes. The modes have Bose–Einstein statistics, and the structure is frozen at every temperature. Anharmonicity, the long free paths of sound waves, any electrons' heat and a film's interfaces are left out.", "known_error": "It usually reads low, and it failed its check on films. For about 55 bulk oxide glasses at room temperature, it gave a median 0.8 of the measured value, and 0.65 to 1.1 for eight in ten. About a quarter of those were measured as diffusivities, which we multiplied by our own heat capacities. For 19 oxide and nitride films the median was 0.8 too, but that range was 0.5 to 1.6, and it predicted the changes between one laboratory's films no better than assuming none. In–Zn and In–Ga–Zn oxides read 0.45 to 0.75, and no oxide of Hf or Zr could be checked. Other temperatures are nearly unchecked, and the cold values can be much lower still, as Si₃N₄'s was at 100 K.", "at_300_k_w_per_m_k": 0.802, "along_x_y_and_z_at_300_k_w_per_m_k": [0.979, 0.739, 0.687], "by_temperature_w_per_m_k": {"100 K": 0.408, "150 K": 0.555, "200 K": 0.66, "250 K": 0.74, "300 K": 0.802, "400 K": 0.892, "500 K": 0.953, "600 K": 0.996}}, "dielectric_response": {"method": "Perturbation theory in r²SCAN+rVV10 by our DFT code, on a shifted 2×2×2 mesh, with the ions' part from the harmonic modes at Γ. One soft mode can dominate that part in a cell.", "known_error": "These weren't themselves checked against measurements. In 356 oxide cells both constants were a median 2% above those of a method in VASP, whose static constant erred by about 25% against measured oxides. That one was 1.6 to 1.8 times too high for five of nine films with much La or Zr, and only 0.4 to 0.6 of the four highest measured constants, those of Nb₂O₅, SrTa₂O₆, LaLuO₃ and a bismuth borate.", "electronic_dielectric_constant": 2.2, "static_dielectric_constant": 3.83, "mean_born_charges_e": {"B": 2.27, "O": -1.6, "Si": 3.27}}, "run_times": ["r²SCAN+rVV10 relaxation, perturbation theory with a field and Allen–Feldman sums in our DFT code (101 atoms): 285 s on 16 vCPUs (AMD EPYC)."]}